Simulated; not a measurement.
{"formula": "ScNi2Sn", "space_group": "Fm-3m", "property": "electron–phonon coupling and superconductivity", "method": {"name": "Harmonic phonons and their coupling to the electrons by linear response in PBEsol, with spin–orbit coupling, and then the isotropic Eliashberg equations, with an assumed μ* of 0.13, the conventional value (arXiv:cond-mat/9604124), which we take at the phonons' root mean square energy", "program": "dft", "known_error": "In our tests on 11 heavy superconductors it gave 0.4 to 3.4 times the measured transition temperatures, and typically 0.8 times."}, "notes": ["The mesh of phonons stands for a supercell 13 Å wide. The electrons' smearing of 0.4 eV, with which the phonons were calculated, can hide a weak charge-density wave. For the sums over the Fermi surface, the phonons and their coupling were interpolated onto a much denser mesh.", "In our test, V and two compounds of Ni got three to five times their measured transitions, and other crystals that are rich in V, Cr or Ni may too.", "Our own script gets the gap at 0 K, which is Δ and not 2Δ, from the isotropic transition by Mitrović's fit, the coherence length from that gap, and the penetration depth from λ and the plasma energy, as means over directions for a crystal without defects.", "It's in PBEsol since the DFT code's linear response in r²SCAN doesn't take spin–orbit coupling."], "caution": "Some of these results are doubtful; see the notes after them.", "structure": {"cell": {"a": 6.21}, "sites": [["Sc", "4a", 0, 0, 0], ["Ni", "8c", 0.25, 0.25, 0.25], ["Sn", "4b", 0.5, 0.5, 0.5]], "relaxed_in": "r²SCAN", "starting_structure": "a measured one from the Crystallography Open Database"}, "values": {"electron_phonon_coupling_lambda": 0.49, "lambda_by_the_element_that_moves": {"Sc": 0.04, "Ni": 0.33, "Sn": 0.12}, "three_lowest_branches_share_of_lambda_percent": 56, "most_strongly_coupled_share_of_the_zone_that_gives_half_of_lambda_percent": 38, "superconducting_temperature_K": 0.82, "superconducting_temperature_at_other_mu_star_K": {"0.10": 1.4, "0.16": 0.41}, "superconducting_temperature_anisotropic_K": 0.98, "superconducting_temperature_by_mcmillans_formula_K": 0.91, "superconducting_temperature_by_allen_and_dynes_formula_K": 0.93, "superconducting_gap_meV": 0.12, "london_penetration_depth_nm": 61, "coherence_length_nm": 420, "sommerfeld_coefficient_with_phonon_enhancement_mJ_per_K2_per_mol_of_formula_units": 8.9, "states_of_both_spins_at_fermi_level_per_eV_per_atom": 0.63, "plasma_energy_eV": 3.9, "root_mean_square_fermi_speed_1e6_m_per_s": 0.37, "coupling_weighted_logarithmic_mean_phonon_energy_meV": 12, "coupling_weighted_root_mean_square_phonon_energy_meV": 14, "lambda_times_mean_square_phonon_energy_meV2": 96, "phonon_energy_below_which_half_of_lambda_lies_meV": 11, "highest_phonon_energy_meV": 32}, "ground_state": {"method": "r²SCAN", "program": "dft", "energy_above_hull_meV_per_atom": 5, "magnetic_order": "none"}, "notes_on_the_results": {"notes": ["The values aren't for the structure given, but for the one to which it relaxes again in PBEsol without spin–orbit coupling, where its volume is 1.7% smaller.", "The anisotropic transition temperature is from equations that let the gap vary over the Fermi surface, and follow the density of states away from the Fermi level. At a quarter of that temperature, the middle 90% of the states at the Fermi level have gaps of 0.070 to 0.168 meV, a spread of 70% of their mean. With a transition under 1 K, that spread is unsure, and isn't among the values.", "With an eighth of the points on the mesh for the Fermi surface, λ comes out 2% lower, and the transition within 0.1 K. The full mesh's density of states is within 3% of the converged one. The phonons' own mesh wasn't refined. The phonons were calculated directly at none of the wavevectors that would double the primitive cell, so an instability there could be missed."]}, "run_times": {"this_property": ["PBEsol single point (4 atoms, 6×6×6 k-mesh): 7 s on 4 vCPUs (AMD EPYC).", "PBEsol relaxation, 2 runs (4 atoms): 8 s (15×15×15 k-mesh, 3 steps) and 10 s (9×9×9 k-mesh, 5 steps) on 4 vCPUs (AMD EPYC).", "PBEsol+SOC DFPT electron–phonon coupling with its ground state, Boltzmann resistivity and Eliashberg equations (4 atoms, 9×9×9 k-mesh, 3×3×3 q-mesh, 22×22×22 fine k- and q-mesh): 20 min on 60 vCPUs (Intel Xeon).", "Together these used 20 vCPU-hours."]}}